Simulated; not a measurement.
{"series": "Cl between two crystals of W(110)", "what_changes": "its amount", "about": "These values are gathered from the members' own records, and the series may have further members that aren't given here. A pair of members is compared in the methods that have both. The methods disagree on it if two put it in opposite orders, each by more than any stated margin, and it's otherwise too close to tell if one is within that margin. Signs are counted likewise. A percentage is null where the mean size is within the margin. Agreement between methods doesn't show that they're right.", "quantities": [{"quantity": "the specific resistance at 300 K, in fΩ m²", "methods_and_checks": ["Landauer transmission at zero bias between perfect leads, by plane-wave DFT, with every method on one structure. The value is 1/G − (1/G₁ + 1/G₂)/2, where G₁ and G₂ are the ballistic conductances of the two leads alone. A join with foreign atoms is in the lowest form that was found with the conductors' faces free to rearrange, and not as a process would leave it. Leads of one conductor are aligned or twinned, so their clean join has no ordinary grain boundary and little or no resistance, whereas two conductors' has its own. Its values can differ twofold between nearly tied forms, or between repeats. This method missed its lab check. On sharp joins of 27 pairs of elemental metals, the main method differed from the resistances measured in cold, mostly sputtered multilayers by a factor of 1.8 on average, with 16 too high, and several off by over threefold. A magnet counted by a quarter of the sum of its two spins' resistances. Without the 4 pairs that mix most in those samples the mean factor was 1.6. Where two pairs' measurements differ by over 75%, it ordered them rightly 83% of the time. Through a layer of h-BN it was many orders of magnitude under the one measurement, whose transferred sheet may not have been in clean contact. We found no usable measurement for a conducting liner, a residue or a compound's join."], "members": [{"member": "about 3 Cl atoms per nm²", "note": "It has 3.5 per nm². From the bottom up, the repeat's layers of atoms around the Cl are 8 W / 6 W + 2 Cl / 8 W, with 2.3 and 2.3 Å between their mean heights. The plane there that the fewest bonds between the leads' atoms cross has 74% as many as in the lower crystal, counting a bond as fading from 2.83 to 3.16 Å. Other forms, in r²SCAN: 0.924 (0.05 J/m² higher) and 0.894 (0.07 J/m² higher).", "r²SCAN": 0.896, "PBEsol": 0.814, "LAK": 0.987, "PBEsol+SOC": 0.999}, {"member": "about 7.5 Cl atoms per nm²", "note": "It has 7.0 per nm². From the bottom up, the repeat's layers of atoms around the Cl are 8 W / 8 W / 6 W + 1 Cl / 1 Cl / 1 Cl / 6 W + 1 Cl / 8 W / 8 W, with 2.2, 2.2, 0.9, 0.7, 0.9, 2.2 and 2.2 Å between their mean heights. The plane there that the fewest bonds between the leads' atoms cross has 60% as many as in the lower crystal, counting a bond as fading from 2.83 to 3.16 Å. Other forms, in r²SCAN: 2.21 (0.06 J/m² higher) and 2.05 (0.07 J/m² higher).", "r²SCAN": 1.53, "PBEsol": 1.4, "LAK": 1.66, "PBEsol+SOC": 1.69}, {"member": "about 12 Cl atoms per nm²", "note": "It has 12.3 per nm². From the bottom up, the repeat's layers of atoms around the Cl are 8 W / 8 W / 4 Cl / 3 Cl / 8 W / 8 W, with 2.2, 2.0, 2.8, 1.9 and 2.2 Å between their mean heights. One plane there is crossed by no bond of under 3.16 Å between the leads' atoms. Other forms, in r²SCAN: 171 (0.02 J/m² higher) and 41.5 (0.06 J/m² higher).", "r²SCAN": 119.0, "PBEsol": 90.3, "LAK": 128.0, "PBEsol+SOC": 90.2}], "agreement": {"margin": 0.02, "all methods": {"on_each_member's_sign": {"agree": 3, "disagree": 0}, "on_each_pair's_order": {"agree": 3, "disagree": 0}}, "PBEsol against r²SCAN": {"on_each_member's_sign": {"agree": 3, "disagree": 0}, "on_each_pair's_order": {"agree": 3, "disagree": 0}, "mean_difference": -9.64, "mean_absolute_difference_as_percent_of_the_mean_size": 23.8, "mean_absolute_difference_in_changes_between_members_as_percent_of_their_mean_size": 24.2}, "LAK against r²SCAN": {"on_each_member's_sign": {"agree": 3, "disagree": 0}, "on_each_pair's_order": {"agree": 3, "disagree": 0}, "mean_difference": 3.07, "mean_absolute_difference_as_percent_of_the_mean_size": 7.6, "mean_absolute_difference_in_changes_between_members_as_percent_of_their_mean_size": 7.5}, "PBEsol+SOC against r²SCAN": {"on_each_member's_sign": {"agree": 3, "disagree": 0}, "on_each_pair's_order": {"agree": 3, "disagree": 0}, "mean_difference": -9.51, "mean_absolute_difference_as_percent_of_the_mean_size": 23.9, "mean_absolute_difference_in_changes_between_members_as_percent_of_their_mean_size": 24.5}}}, {"quantity": "the least work of separation that was found, with the foreign atoms free to take either face, in J/m²", "methods_and_checks": ["Plane-wave DFT, at 0 K, with the other methods as single points. A join with foreign atoms is in the lowest form that was found with the conductors' faces free to rearrange, and not as a process would leave it. Leads of one conductor are aligned or twinned, so their clean join has no ordinary grain boundary and little or no resistance, whereas two conductors' has its own. Its values can differ twofold between nearly tied forms, or between repeats. The work of separation is the least that was found for a cut at the join, with the foreign atoms free to take any place on either face, so a fast crack may need more. The leads' atoms only relax after each such move, though that can rebuild a face. None comes from or goes to the bulk on parting, so the faces keep any vacancies of the join. Works of adhesion missed our lab check, on 12 similar pairs, nearly all with Cu. Clean cells at 0 K differed from the measurements, most of which were made hot, by 99% of their size on average (10 too high)."], "members": [{"member": "about 3 Cl atoms per nm²", "note": "It has 3.5 per nm². From the bottom up, the repeat's layers of atoms around the Cl are 8 W / 6 W + 2 Cl / 8 W, with 2.3 and 2.3 Å between their mean heights. The plane there that the fewest bonds between the leads' atoms cross has 74% as many as in the lower crystal, counting a bond as fading from 2.83 to 3.16 Å.", "r²SCAN": 3.77, "PBEsol": 4.17, "RPBE": 3.07}, {"member": "about 7.5 Cl atoms per nm²", "note": "It has 7.0 per nm². From the bottom up, the repeat's layers of atoms around the Cl are 8 W / 8 W / 6 W + 1 Cl / 1 Cl / 1 Cl / 6 W + 1 Cl / 8 W / 8 W, with 2.2, 2.2, 0.9, 0.7, 0.9, 2.2 and 2.2 Å between their mean heights. The plane there that the fewest bonds between the leads' atoms cross has 60% as many as in the lower crystal, counting a bond as fading from 2.83 to 3.16 Å.", "r²SCAN": 1.81, "PBEsol": 2.4, "RPBE": 1.15}, {"member": "about 12 Cl atoms per nm²", "note": "It has 12.3 per nm². From the bottom up, the repeat's layers of atoms around the Cl are 8 W / 8 W / 4 Cl / 3 Cl / 8 W / 8 W, with 2.2, 2.0, 2.8, 1.9 and 2.2 Å between their mean heights. One plane there is crossed by no bond of under 3.16 Å between the leads' atoms. A small or negative work, as in r²SCAN, PBEsol and RPBE, is unsure, since these methods have no long-range dispersion and only r²SCAN relaxed the gap. A negative one can mean that the rearranged halves lie lower, or that the faces repel at that gap in that method.", "r²SCAN": 0.07, "PBEsol": 0.03, "RPBE": -0.03}], "agreement": {"margin": 0.05, "all methods": {"on_each_member's_sign": {"agree": 2, "disagree": 0, "too_close_to_tell": 1}, "on_each_pair's_order": {"agree": 3, "disagree": 0}}, "PBEsol against r²SCAN": {"on_each_member's_sign": {"agree": 2, "disagree": 0, "too_close_to_tell": 1}, "on_each_pair's_order": {"agree": 3, "disagree": 0}, "mean_difference": 0.317, "mean_absolute_difference_as_percent_of_the_mean_size": 18.2, "mean_absolute_difference_in_changes_between_members_as_percent_of_their_mean_size": 17.0}, "RPBE against r²SCAN": {"on_each_member's_sign": {"agree": 2, "disagree": 0, "too_close_to_tell": 1}, "on_each_pair's_order": {"agree": 3, "disagree": 0}, "mean_difference": -0.487, "mean_absolute_difference_as_percent_of_the_mean_size": 25.8, "mean_absolute_difference_in_changes_between_members_as_percent_of_their_mean_size": 16.2}}}]}